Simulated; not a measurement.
{"formula": "LiSr2RuN4", "space_group": "P2_1/m", "property": "relaxed structure and formation energy", "method": {"name": "r²SCAN", "program": "dft", "known_error": "On compounds other than oxides and halides in our tests, it missed measured formation enthalpies by 0.06 eV per atom and volumes by 1.6% on average. Its competing phases and elements may have used any of our builds. Put on one zero, their energies agreed within 0.13 meV per atom in nine of ten, but about one magnetic run in fifty ended in another state."}, "notes": ["A learned potential took the relaxation's first steps, and DFT finished it. No distortion of lower symmetry was looked for, except any that an order of spins or orbitals brings, so the crystal may be unstable against one.", "The hull is built from a list of measured and predicted phases of these elements, in the same method. Most of those were relaxed by a learned potential and then loosely by DFT, which in a few left the potential's cell as it was.", "In our tests the cohesive energies of 22 transition metals missed by 0.4 eV per atom on average, and a compound carries its elements' errors in proportion.", "A label such as Sr1 counts that element's sites, in the structure's order.", "The formation energy is relative to bcc Li, fcc Sr (ferromagnetic in r²SCAN, unlike the real metal; the moments lower that metal by about 8 meV per Sr atom), hcp Ru and N₂ molecules.", "Our list of phases has no other structure of this formula, so none was compared.", "Its gap is called direct or indirect in the zone of the magnetic cell, which is twice as large as the crystal's primitive cell and folds its bands.", "The calculation leaves out spin–orbit coupling, which is strong on Ru, and can change or remove the moments, and with them the order and any gap.", "r²SCAN can choose the wrong magnetic order, or give one to a crystal that really has none."], "caution": "Some of these results are doubtful; see the notes after them.", "structure": {"cell": {"a": 6.137, "b": 5.777, "c": 6.878, "beta": 106.54}, "sites": [["Li", "2e", 0.1925, 0.25, 0.3107], ["Sr", "2e", 0.725, 0.25, 0.4316], ["Sr", "2e", 0.7637, 0.25, 0.9415], ["Ru", "2e", 0.2226, 0.25, 0.8009], ["N", "2e", 0.3813, 0.25, 0.0646], ["N", "2e", 0.3954, 0.25, 0.6247], ["N", "4f", 0.0297, 0.0055, 0.7491]], "relaxed_in": "r²SCAN", "before_relaxation": {"source": "a guess, made by putting other elements into another crystal's structure, and relaxing or resizing it with learned potentials", "space_group": "P2_1/m", "cell": {"a": 6.092, "b": 5.768, "c": 6.883, "beta": 106.45}, "sites": [["Li", "2e", 0.1926, 0.25, 0.3132], ["Sr", "2e", 0.7208, 0.25, 0.4324], ["Sr", "2e", 0.7573, 0.25, 0.9418], ["Ru", "2e", 0.2142, 0.25, 0.7979], ["N", "2e", 0.3752, 0.25, 0.0602], ["N", "2e", 0.395, 0.25, 0.6275], ["N", "4f", 0.0248, 0.0056, 0.7447]]}}, "values": {"formation_energy_eV_per_atom": -0.59, "energy_above_hull_meV_per_atom": 0, "cohesive_energy_eV_per_atom": 4.42, "band_gap_eV": 0.13, "gap_is_direct": false, "least_direct_gap_eV": 0.16, "density_g_per_cm3": 4.82, "volume_Å3_per_atom": 14.61, "magnetic_order": "antiferromagnetic", "kind_of_order_is_decided_in_this_method": true, "net_moment_μB_per_formula_unit": 0.0, "dimensions_of_bonding": 3, "is_polar": false, "nearest_neighbours_Å": {"Ru–N": 1.8, "Li–N": 1.97, "Sr–N": 2.6}, "neighbours": {"Li": "4 N (2 at 1.97, 1 at 2.16 and 1 at 2.31 Å) [LiN₄, with angles of 97, 108, 112 and 118°]", "Sr1": "8 N at 2.66 to 2.98 Å", "Sr2": "8 N at 2.60 to 3.02 Å", "Ru": "4 N (1 at 1.80, 2 at 1.81 and 1 at 1.82 Å) [RuN₄ tetrahedron, angles 102 to 115°]", "N1 and N2": "1 Ru at 1.80 to 1.82 Å, 1 Li at 2.16 to 2.31 Å and 4 Sr at 2.66 to 3.02 Å", "N3": "1 Ru at 1.81 Å, 1 Li at 1.97 Å and 4 Sr at 2.60 to 2.82 Å"}, "shortest_distances_of_other_pairs_Å": {"Li–Sr": 3.09, "Sr–Ru": 3.18, "Li–Ru": 3.32, "Sr–Sr": 3.45}, "lowest_mixture_of_other_formulas": [{"formula": "Sr5Ru2N7", "space_group": "P-1", "share_of_atoms": 0.461, "formation_energy_eV_per_atom": -0.642, "structure_is_by_analogy": true}, {"formula": "SrN2", "space_group": "I4/mmm", "share_of_atoms": 0.257, "formation_energy_eV_per_atom": -0.654, "structure_is_from": "the Materials Project"}, {"formula": "Li6RuN4", "space_group": "P4_2/nmc", "share_of_atoms": 0.145, "formation_energy_eV_per_atom": -0.491, "structure_is_from": "the Materials Project"}, {"formula": "LiRuN", "space_group": "Pmn2_1", "share_of_atoms": 0.138, "formation_energy_eV_per_atom": -0.337, "structure_is_by_analogy": true}], "energy_above_that_mixture_meV_per_atom": -9}, "notes_on_the_results": {"notes": ["Through its 4 N, Li shares edges with 7 Sr, and corners with 2 Sr and 4 Ru. Through its 8 N, Sr1 shares faces with 2 Sr, edges with 4 Li, 6 Sr and 3 Ru, and corners with 6 Sr and 2 Ru. Through its 8 N, Sr2 shares faces with 2 Sr, edges with 3 Li, 6 Sr and 4 Ru, and corners with 2 Li and 6 Sr. Through its 4 N, Ru shares edges with 7 Sr, and corners with 4 Li and 2 Sr.", "The relaxed crystal is itself among the listed phases, one built by analogy with a form of LiSr₂ReN₄.", "Calculated moments can open a gap as narrow as this crystal's in one that is really a metal, as r²SCAN's do in TaSe₂, though a real gap may also be wider."]}, "run_times": {"relaxation_and_ground_state": ["The learned potential PET-MAD, first guess at the structure, which DFT may not use (16 atoms): 18 s on 4 vCPUs (AMD EPYC).", "r²SCAN single point, 2 runs (16 atoms): 19 s (150 k-points, light settings) and 24 s (40 k-points, spin-polarised) on 4 vCPUs (Intel Xeon).", "r²SCAN single point, 20 runs (spin-polarised): from 11 s (16 atoms, 144 k-points, light settings) to 40 s (32 atoms, 75 k-points, light settings) on 16 vCPUs (Intel Xeon), summing to 7.3 min.", "r²SCAN relaxation, 2 runs (spin-polarised, 6 steps): 37 s (16 atoms, 180 k-points) and 52 s (32 atoms, 48 k-points) on 16 vCPUs (Intel Xeon).", "r²SCAN single point with band energies, 4 runs (32 atoms, 105 k-points, spin-polarised): from 30 s (bands at 15 k-points) to 77 s (bands at 122 k-points) on 16 vCPUs (Intel Xeon), summing to 3.5 min.", "Together these used 3.3 vCPU-hours."]}}